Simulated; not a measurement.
{"kind": "a ferroelectric domain wall's energy and its barrier to moving", "material": "ZnO", "phase": "wurtzite (P6₃mc), whose non-polar parent has flat hexagonal layers. That phase is assumed, and needn't be the stable one, nor switch in practice", "condition": "on its own relaxed lattice", "wall": "180° wall on (11-20), the armchair inversion boundary", "method": "Plane-wave PAW DFT at 0 K, with no applied field and no zero-point energy, in our DFT code, whose builds are named with the runs below. The main method is r²SCAN+rVV10, on whose forces the structures were relaxed. The periodic cell has 60 sites and two walls, and is 24 Å long. Its first two vectors are the single domain's, and its third was free. The two domains were joined at a plane and relaxed, from 3 starts. The learned potential PET-MAD then relaxed 15 shaken or shifted copies of one wall, and found no other low form that passed our tests. The step is a climbing elastic band of 7 images, on which one wall moves by 1.61 Å to its next like place, everywhere at once. PET-MAD relaxed 4 starting paths, and DFT 2 of them, with steps that the potential proposed. All that was done again in r²SCAN and PBEsol, each from its own relaxed crystal. The values in LDA and HSE06 are single points on the main method's structures, stretched to each one's own lattice, which tend to agree better than separate relaxations would. Our DFT code's energies are on a 4×4×1 k-mesh through Γ, where the relaxations had it shifted, at a cutoff of 540 eV (510 in HSE06). Its search for lower electronic states was on for each of those points, which were closed shells, without spin. A real wall moves far more easily, by small nuclei and with the help of heat.", "numerical_checks": "In a few early wurtzites and PbTiO₃, VASP's wall energies and barriers on the same structures lay within 3% of these. In 19 walls a search three times as wide changed no energy by over 0.1%, and lowered no barrier by over 3.4 mJ/m² (7%). In short cells of 17 wurtzites and PbTiO₃ the RPA's wall energies lay 3 to 14% over r²SCAN's, and its barriers within 9%. In AgI, CuI and CuBr its energies were 25 to 290% higher, and its barriers up to 41%. In nine fluorites its energies lay within 3%, but for the Pbca wall's, which were about 10 mJ/m² (35 to 71%) lower, and its barriers were up to 54% higher. In longer cells GaN's values moved by under 1%, and the energy and barrier of PbTiO₃'s 90° wall by 1.5 and 11%.", "series": ["Domain walls in ZnO, on its own relaxed lattice, changing the wall", "The 180° wall on (11-20), the armchair inversion boundary, in bulk ZnO that is strained across its polar axis, changing the biaxial strain", "The 180° wall on (11-20), the armchair inversion boundary, in crystals of the wurtzite family on their own lattices, changing the crystal"], "lab_check": "No measured barrier or binding energy was found, nor any directly measured wall energy, so those are unchecked. The main method met five of six marks on walls' structure and gap, which were set beforehand. At GaN's (10-10) wall one domain's Ga layers lie 7.5 pm along c from the other's N layers, against a measured 8 ± 1 (7% less), and the wall expands by 4.7 pm, against 0 ± 4, which is the miss (1.7% of the planes' spacing; Labat et al., doi:10.1021/acsnano.5b03857). That plane is lower than (11-20), as is seen. The gap there is unchanged within 0.4%, where luminescence suggests a fall of 0.55% (arXiv:1607.04036). That met its mark only barely, so small changes of a gap shouldn't be trusted. In GaN with 31% Sc, the steps between facing columns are 2% larger for the metals, and 15% smaller for N, than those imaged in a film that its authors modelled at that share (arXiv:2312.08645).", "wall_energy_mJ_per_m2": {"r²SCAN+rVV10": 212.7, "r²SCAN": 192.5, "PBEsol": 185.8, "LDA": 215.7, "HSE06": 167.9}, "barrier_to_one_step_mJ_per_m2": {"r²SCAN+rVV10": 134.1, "r²SCAN": 132.5, "PBEsol": 131.2, "LDA": 145.8, "HSE06": 131.8}, "agreement": "The methods agree on the sign of the wall's energy, and span 22% of the largest value. The methods agree on the sign of the barrier, and span 10% of the largest value.", "frame": "The wall lies in the xy plane, with the domain A above it and B below, and a step moves it upwards, so that B grows. From the non-polar parent, A's cations are shifted against its anions towards +x, and B's towards −x, and at a 90° wall both towards +z as well. A row is a line of atoms along x.", "in_r²SCAN+rVV10": {"single_domain": {"lattice_Å": {"a": 3.226, "c": 5.195}, "change_of_polarisation_as_the_wall_passes_by_Berry_phases_µC_per_cm2": 170.3}, "expansion_across_the_wall_pm": 8, "offset_of_A's_cation_lattice_from_B's_along_x_and_y_pm": [69, 0], "rows_across_the_wall": {"columns": "element, height above the wall (Å), shift along x (Å) from the middle of its three anions in the basal plane and the two along c", "rows": ["Zn -5.6 -0.625", "Zn -5.6 -0.625", "Zn -4.0 -0.627", "Zn -4.0 -0.627", "Zn -2.4 -0.621", "Zn -2.4 -0.621", "Zn -0.8 -0.466", "Zn -0.8 -0.466", "Zn 0.8 0.466", "Zn 0.8 0.466", "Zn 2.4 0.622", "Zn 2.4 0.622", "Zn 4.0 0.627", "Zn 4.0 0.627", "Zn 5.6 0.625", "Zn 5.6 0.625"]}, "bonds_and_charges": {"about": "An ion's neighbours are the counter-ions within 1.27 times the mean of its three shortest bonds.", "in_a_domain": {"Zn": {"ions_by_number_of_neighbours": {"4": 2}, "shortest_mean_longest_bond_Å": [1.964, 1.967, 1.973], "least_and_most_Bader_charge": [1.29, 1.29]}, "O": {"least_and_most_Bader_charge": [-1.29, -1.29]}}, "within_2.9_Å_of_the_wall": {"Zn": {"ions_by_number_of_neighbours": {"4": 8}, "shortest_mean_longest_bond_Å": [1.931, 1.965, 2.029], "least_and_most_Bader_charge": [1.29, 1.29]}, "O": {"least_and_most_Bader_charge": [-1.29, -1.29]}}, "the_same_at_the_top_of_the_step": {"Zn": {"ions_by_number_of_neighbours": {"4": 6}, "shortest_mean_longest_bond_Å": [1.917, 1.981, 2.437], "least_and_most_Bader_charge": [1.28, 1.3]}, "O": {"least_and_most_Bader_charge": [-1.3, -1.29]}}}, "step": {"wall's_area_in_the_cell_Å2": 29.0, "images'_energies_meV": [0, 151, 243, 224, 235, 243, 145, 42, 0], "share_of_the_step's_dipole_by_formal_charges": [0.0, 0.19, 0.36, 0.49, 0.58, 0.64, 0.82, 0.92, 1.0], "furthest_move": "Zn, by 0.61 Å", "order": "The cell's 2 moving rows go one after another.", "field_that_would_tilt_every_image_below_the_start_to_first_order_MV_per_cm": 16.0}}, "in_r²SCAN": {"lattice_Å": {"a": 3.236, "c": 5.211}, "change_of_polarisation_as_the_wall_passes_by_Berry_phases_µC_per_cm2": 169.3}, "in_PBEsol": {"lattice_Å": {"a": 3.23, "c": 5.213}, "change_of_polarisation_as_the_wall_passes_by_Berry_phases_µC_per_cm2": 170.6}, "band_edges": {"about": "On the k-mesh, with the potentials lined up in the middles of the domains.", "r²SCAN+rVV10": {"gap_of_a_single_domain_eV": 1.213, "gap_of_the_cell_with_walls_eV": 1.211, "shifts_of_its_valence_and_conduction_edges_eV": [0.03, 0.03]}, "HSE06": {"gap_of_a_single_domain_eV": 2.524, "gap_of_the_cell_with_walls_eV": 2.531, "shifts_of_its_valence_and_conduction_edges_eV": [0.03, 0.03]}}, "structure_in_r²SCAN+rVV10": {"about": "The atoms within 5.5 Å of the plane where the domains were joined, in Å.", "cell": [[5.195, 0.0, 0.0], [0.0, 5.588, 0.0], [-0.002, 2.793, 24.354]], "atoms": ["Zn -0.429 1.773 -4.070", "Zn 2.169 3.630 -4.070", "O 0.197 3.634 -4.067", "O 2.795 1.769 -4.067", "Zn -0.425 4.567 -2.450", "Zn 2.172 0.836 -2.450", "O 0.200 0.838 -2.457", "O 2.798 4.565 -2.457", "Zn -0.386 1.787 -0.860", "Zn 2.211 3.616 -0.860", "O 0.182 3.633 -0.851", "O 2.779 1.770 -0.850", "Zn 0.220 4.581 0.869", "Zn 2.817 0.822 0.870", "O -0.349 0.839 0.860", "O 2.249 4.563 0.860", "Zn 0.258 1.773 2.459", "Zn 2.856 3.630 2.459", "O -0.367 3.632 2.466", "O 2.230 1.771 2.466", "Zn 0.262 4.566 4.079", "Zn 2.859 0.836 4.079", "O -0.364 0.840 4.076", "O 2.233 4.562 4.076"]}, "run_times": ["r²SCAN+rVV10 relaxation of the unit cell in our DFT code, with starts or steps proposed by the learned potential PET-MAD, and its Berry phases (4 atoms): 22 s on 8 vCPUs (AMD EPYC).", "r²SCAN+rVV10 relaxations and elastic bands of a clean wall in our DFT code, with starts or steps proposed by the learned potential PET-MAD (60 atoms): 844 s on 8 vCPUs (AMD EPYC).", "r²SCAN+rVV10 single points in our DFT code, with a search for lower electronic states (60 atoms): 84 s on 8 vCPUs (AMD EPYC).", "LDA relaxation of the unit cell in our DFT code, with starts or steps proposed by the learned potential PET-MAD, and its Berry phases (4 atoms): 22 s on 8 vCPUs (AMD EPYC).", "LDA single points in our DFT code, with a search for lower electronic states (60 atoms): 41 s on 8 vCPUs (AMD EPYC).", "HSE06 relaxation of the unit cell in our DFT code, with starts or steps proposed by the learned potential PET-MAD (4 atoms): 25 s on 8 vCPUs (AMD EPYC).", "HSE06 single points in our DFT code, with a search for lower electronic states (60 atoms): 30 s on one H200.", "r²SCAN relaxation of the unit cell in our DFT code, with starts or steps proposed by the learned potential PET-MAD, and its Berry phases (4 atoms): 23 s on 8 vCPUs (AMD EPYC).", "r²SCAN relaxations and elastic bands of a clean wall in our DFT code, with starts or steps proposed by the learned potential PET-MAD (60 atoms): 1,639 s on 8 vCPUs (AMD EPYC).", "r²SCAN single points in our DFT code, with a search for lower electronic states (60 atoms): 55 s on 8 vCPUs (AMD EPYC).", "PBEsol relaxation of the unit cell in our DFT code, with starts or steps proposed by the learned potential PET-MAD, and its Berry phases (4 atoms): 19 s on 8 vCPUs (AMD EPYC).", "PBEsol relaxations and elastic bands of a clean wall in our DFT code, with starts or steps proposed by the learned potential PET-MAD (60 atoms): 870 s on 8 vCPUs (AMD EPYC).", "PBEsol single points in our DFT code, with a search for lower electronic states (60 atoms): 44 s on 8 vCPUs (AMD EPYC)."]}